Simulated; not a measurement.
{"formula": "BaNb2O6", "space_group": "C222_1", "property": "relaxed structure and formation energy", "method": {"name": "r²SCAN", "program": "dft", "known_error": "On oxides and halides in our tests, it missed measured formation enthalpies by 0.07 eV per atom and volumes by 1% on average. Its competing phases and elements may have used one too. Put on one zero, their energies agreed within 0.13 meV per atom in nine of ten, but about one magnetic run in fifty ended in another state."}, "notes": ["The hull is built from a list of measured and predicted phases of these elements, in the same method. Most of those were relaxed by a learned potential and then loosely by DFT, which in a few left the potential's cell as it was.", "In our tests the cohesive energies of 22 transition metals missed by 0.4 eV per atom on average, and a compound carries its elements' errors in proportion.", "A label such as Ba1 counts that element's sites, in the structure's order.", "The formation energy is relative to bcc Ba, bcc Nb and O₂ molecules.", "A real form can lie above another if it is made at high pressure or temperature. DFT can also misrank two forms, as r²SCAN puts rutile above anatase, and hcp Co above bcc.", "In a wide-gap oxide of Ti, V, Nb, Ta, Mo or W, the gap in r²SCAN is typically 0 to 15% below the measured edge of absorption, by our tests."], "caution": "Some of these results are doubtful; see the notes after them.", "structure": {"cell": {"a": 7.821, "b": 12.28, "c": 10.34}, "sites": [["Ba", "4b", 0, 0.0735, 0.25], ["Ba", "4b", 0, 0.6304, 0.25], ["Nb", "8c", 0.2284, 0.3617, 0.0722], ["Nb", "8c", 0.2318, 0.1431, 0.9228], ["O", "4a", 0.1979, 0, 0], ["O", "4a", 0.8089, 0, 0], ["O", "8c", -0.0003, 0.3799, 0.4649], ["O", "8c", -0.0021, 0.1589, 0.6146], ["O", "8c", 0.2197, 0.201, 0.3914], ["O", "8c", 0.2147, 0.4189, 0.25], ["O", "8c", 0.2191, 0.2035, 0.1078]], "relaxed_in": "r²SCAN", "before_relaxation": {"source": "a measured one from the Crystallography Open Database", "space_group": "C222_1", "cell": {"a": 7.88, "b": 12.215, "c": 10.292}, "sites": [["Ba", "4b", 0, 0.0742, 0.25], ["Ba", "4b", 0, 0.6245, 0.25], ["Nb", "8c", 0.2219, 0.3599, 0.0741], ["Nb", "8c", 0.2265, 0.1418, 0.9245], ["O", "4a", 0.204, 0, 0], ["O", "4a", 0.814, 0, 0], ["O", "8c", 0.008, 0.38, 0.466], ["O", "8c", 0.025, 0.159, 0.614], ["O", "8c", 0.209, 0.202, 0.386], ["O", "8c", 0.212, 0.418, 0.243], ["O", "8c", 0.243, 0.204, 0.099]]}}, "values": {"formation_energy_eV_per_atom": -3.114, "energy_above_hull_meV_per_atom": 7, "cohesive_energy_eV_per_atom": 6.66, "band_gap_eV": 3.45, "gap_is_direct": false, "least_direct_gap_eV": 3.49, "density_g_per_cm3": 5.61, "volume_Å3_per_atom": 13.79, "magnetic_order": "none", "dimensions_of_bonding": 3, "is_polar": false, "nearest_neighbours_Å": {"Nb–O": 1.84, "Ba–O": 2.75}, "neighbours": {"Ba1": "12 O at 2.75 to 3.18 Å", "Ba2": "10 O at 2.77 to 3.09 Å", "Nb1 and Nb2": "6 O at 1.84 to 2.20 Å [NbO₆ octahedron, uneven bonds, angles 79 to 101°]", "O1 and O2": "2 Nb at 1.95 to 1.96 Å (142 to 164° apart) and 2 Ba at 3.12 to 3.15 Å", "O3": "2 Nb at 1.84 and 2.16 Å (152° apart) and 1 Ba at 2.95 Å", "O4": "2 Nb at 1.85 and 2.20 Å (153° apart) and 2 Ba at 2.94 and 3.18 Å", "O5 and O7": "2 Nb at 1.98 to 2.06 Å (100° apart) and 2 Ba at 2.75 to 2.79 Å", "O6": "2 Nb at 1.97 and 1.99 Å (134° apart) and 2 Ba at 2.93 and 3.09 Å"}, "shortest_distances_of_other_pairs_Å": {"Nb–Nb": 3.1, "Ba–Nb": 3.68, "Ba–Ba": 3.97}, "lowest_mixture_of_other_formulas": [{"formula": "BaNb4O11", "space_group": "P6_322", "share_of_atoms": 0.593, "formation_energy_eV_per_atom": -2.998, "structure_is_from": "the Materials Project"}, {"formula": "Ba2Nb2O7", "space_group": "Cmc2_1", "share_of_atoms": 0.407, "formation_energy_eV_per_atom": -3.176, "structure_is_by_analogy": true}], "energy_above_that_mixture_meV_per_atom": -44}, "measured": ["Measured at an unlisted temperature: a = 7.880 Å, b = 12.215 Å and c = 10.292 Å (Zhurnal Neorganicheskoi Khimii 35, 2189, 1990; COD 1534924). The relaxed volume is 0.2% larger. In the measured cell, the relaxed fractional coordinates put every atom within 0.22 Å of its measured place.", "Measured: band gap 3.77 eV (powder, diffuse reflectance).", "Measured: band gap 3.84 eV (powder, diffuse reflectance).", "Measured on Ba(NbO3)2 (phase not stated): density 5.44 g/cm³.", "Measured on BaNb2O6 (orthorhombic): density 5.44 g/cm³ (298 K).", "Measured: volume 13.76 Å³/atom (diffraction)."], "notes_on_the_results": {"notes": ["DFT reaches this structure both by itself and after a learned potential has taken the relaxation's first steps. No distortion of lower symmetry was looked for, except any that an order of spins or orbitals brings, so the crystal may be unstable against one.", "Through its 12 O, Ba1 shares faces with 2 Ba and 4 Nb, edges with 3 Ba and 4 Nb, and corners with 4 Nb. Through its 10 O, Ba2 shares faces with 2 Ba, edges with 1 Ba and 8 Nb, and corners with 4 Nb. Through its 6 O, each Nb shares a face with 1 Ba, edges with 3 Ba and 1 Nb, and corners with 2 Ba and 4 Nb (Nb–O–Nb 134 to 164°).", "The crystal lies 7 meV per atom above another structure of this formula, a measured one (COD 1534920) in space group P2_1/c. That structure has a formation energy of −3.121 eV per atom and 13.9 Å³ per atom, and is listed with 18 atoms in its primitive cell. On its own mesh of k-points, that structure's gap is 3.2 eV in r²SCAN.", "The relaxed crystal is itself among the listed phases, one from the Materials Project, and the Materials Project or the COD lists a sample in its space group.", "No moments survive from a start with parallel spins.", "The band gap is indirect, from a point near k = (0.13, 0, 0) to the zone-boundary point k = (0, 0, 0.5). The least direct gap lies at Γ. Here k is in the reciprocal axes of the conventional cell."]}, "run_times": {"relaxation_and_ground_state": ["The learned potential PET-MAD, first guess at the structure, which DFT may not use (36 atoms): 10 s on 4 vCPUs (Intel Xeon).", "r²SCAN single point, 3 runs (36 atoms): from 20 s (24 k-points, spin-polarised) to 21 s (96 k-points) on 16 vCPUs (AMD EPYC), summing to 61 s.", "r²SCAN relaxation, 2 runs (36 atoms): 17 s (16 k-points, 7 steps) and 21 s (24 k-points, 6 steps) on 16 vCPUs (AMD EPYC).", "r²SCAN single point with band energies, 2 runs (36 atoms, 24 k-points): 20 s (bands at 21 k-points) and 34 s (bands at 45 k-points) on 16 vCPUs (AMD EPYC).", "Together these used 41 vCPU-minutes."]}}